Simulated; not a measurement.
{"formula": "NiV2Se4", "space_group": "C2/m", "property": "optical response and colour of a metal", "method": {"name": "r²SCAN", "program": "dft", "known_error": "In our tests on 21 metals, its reflectance near 633 nm missed the measured one by 4 percentage points in the median, but by 19 to 28 in copper, TiN and AuAl₂, and in an earlier test by 38 in VN."}, "notes": ["The spectrum is that of independent particles, without local fields or spin–orbit coupling. The free electrons' damping isn't calculated, but taken as 0.1 eV. The transitions between bands are smeared by 0.1 eV, and their lifetimes, which would smooth peaks and dips, are left out.", "A reflectance is a flat surface's at normal incidence, and the colour is that of its mirror reflection in daylight. They and ε are means over polarisations. The film is free-standing and has that mean ε, and the sunlight is AM1.5G. The sphere is far smaller than the wavelength, and a value for a range is a mean over photon energy. The dip is the lowest clear local minimum from 390 to 750 nm, and its place is only rough.", "These are the figures of the magnetic order that is given, and can change much with that order. The plasma energy and colour can be far off if the moments are false. Its magnetic order, with its orbitals, has less symmetry than the structure, and so adds to any difference between polarisations. Domains, or warmth, would average that part out.", "The remaining notes are on the crystal's structure and ground state.", "r²SCAN can give a metal moments that are too large, or that the real one lacks, and can choose the wrong order."], "caution": "Some of these results are doubtful; see the notes after them.", "values": {"unscreened_plasma_energy_of_free_electrons_eV": null, "polarisation_of_plasmon_and_onset": "none, as they are those of the mean ε", "lowest_plasmon_eV": null, "interband_onset_eV": null, "reflectance_percent": {"450 nm": 36, "550 nm": 35, "633 nm": 39, "650 nm": 39}, "permittivity_at_633_nm": {"ε1": 6.5, "ε2": 11}, "dip_in_reflectance": {"wavelength_nm": 520, "reflectance_percent": 34}, "interband_ε2": {"0.5 eV": 11, "0.75 eV": 11, "1 eV": 16, "1.25 eV": 16, "1.5 eV": 16, "2 eV": 11, "3 eV": 11, "5 eV": 7.7}, "colour_CIELAB": {"L*": 66, "a*": 4, "b*": -1, "C*": 4}, "sunlight_absorbed_by_an_opaque_piece_percent": 59, "daylight_through_a_10_nm_film_percent": 41, "width_of_hyperbolic_range_eV": 0.0, "absorption_of_a_small_sphere_in_water_um2_per_um3": {"400 to 700 nm": 12, "700 to 1350 nm": 4.8}, "mean_interband_ε2_from_800_to_2500_nm": 14}, "structure": {"cell": {"a": 13.004, "b": 3.636, "c": 6.202, "beta": 116.37}, "sites": [["Ni", "2a", 0, 0, 0], ["V", "4i", 0.2585, 0, 0.2992], ["Se", "4i", 0.112, 0, 0.4474], ["Se", "4i", 0.3647, 0, 0.0211]], "relaxed_in": "r²SCAN", "starting_structure": "a measured one from the Crystallography Open Database"}, "ground_state": {"method": "r²SCAN", "program": "dft", "energy_above_hull_meV_per_atom": 15, "magnetic_order": "antiferromagnetic"}, "notes_on_the_results": {"notes": ["In this method it is a semimetal, whose few free carriers depend on how the Fermi level is smeared. Their plasma energy comes out under 0.1 eV, which is too rough to count as a value, and the plasmon gets none either.", "Up to 8 eV, the mean ε₂ of the transitions between bands has local peaks of 18 at 1.4 eV and 12 at 3.2 eV. It is already over 1 at 0.3 eV, the lowest energy that is looked at, so no onset is given.", "At 633 nm, depending on the polarisation, the reflectance runs from 38 to 41%, a contrast of 3 points.", "The absorption of a small sphere of it in water has no strong, clear peak between 0.5 and 5 eV, but rises to 55 μm² per μm³ by 5 eV. The sphere's plasmon needs ε₁ near −3.5 and a small ε₂.", "From 5.26 eV to 6.39 eV, ε₁ is negative for one polarisation and positive for another, and that is the widest of several such stretches. But to count as hyperbolic it has to be larger in size than ε₂ in both, and no such range is 0.05 eV wide. Within that stretch it comes nearest at 6.16 eV, where ε is −0.57 + 5.0i at 30° from a and 0.86 + 4.6i along b.", "The remaining notes are on the crystal's structure and ground state.", "Its volume ends 8% larger than in the measured structure from which it began, which is beyond the usual error.", "Learned potentials relaxed some other structures of this formula and put them higher, and DFT didn't calculate them, so one may still be lower.", "In its magnetic order, a distortion shifts atoms by up to 0.02 Å, which is averaged out in the structure that is given.", "The ground state's bands, in r²SCAN, touch or overlap only slightly, and that functional can close a real gap."]}, "run_times": {"this_property": ["r²SCAN single point with independent-particle optics (14 atoms, 324 k-points, 107 empty bands, spin-polarised): 13 min on 16 vCPUs (AMD EPYC)."]}}